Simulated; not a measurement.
{"formula": "Rb2SrThS4", "space_group": "P2/m", "property": "point defect", "of": {"defect": "Li on Sr's site"}, "method": {"name": "r²SCAN+rVV10 supercell at one k-point, searched from several starting structures in PBEsol, corrected for its size, and set against HSE06's band edges", "program": "VASP 6.6.1, with our DFT code for the band edges and the permittivity, and pydefect 0.10.1 for the correction", "known_error": "Twenty-four acceptors' levels were 0.26 eV from measured ones on average, and mostly too deep, and localised holes were up to 0.8 eV too deep; formation energies were 0.5 eV off for Schottky and Frenkel pairs, nearly all in halides, and a like calculation of neutral oxygen vacancies was 0.8 eV off."}, "notes": ["Charges from +3 to −1 were calculated, in a supercell of 48 atoms whose images lie 11.3 Å apart. There, at one mean-value k-point, away from Γ, VASP relaxed 18 defect structures with PBEsol, and then, with r²SCAN+rVV10, the best at each charge that the defect held. A relaxation stops, often at its first step in the second functional, once it is predicted to gain under 4 meV more in the first or 8 meV in the second, and that gain is counted. One that runs out of steps may have up to 50 meV left. The size correction (after Kumagai and Oba) uses a static permittivity of 7.2 to 12.3 by axis.", "The remaining notes are on the crystal's structure and ground state.", "The gap in r²SCAN+rVV10 is typically 20 to 30% too narrow, by our tests."], "caution": "Some of these results are doubtful; see the notes after them.", "values": {"host_band_gap_eV": 3.2, "stable_charges": [3, 1, 0, -1], "transition_levels": [{"charges": "+3/+1", "above_valence_band_eV": 0.31, "below_conduction_band_eV": 2.9}, {"charges": "+1/0", "above_valence_band_eV": 0.88, "below_conduction_band_eV": 2.32}, {"charges": "0/-1", "above_valence_band_eV": 0.98, "below_conduction_band_eV": 2.22, "kind": "hole localised at the defect"}], "formation_energy_with_fermi_level_at_valence_band_top_eV": {"+3": -0.1, "+2": 0.33, "+1": 0.51, "0": 1.4, "-1": 2.38}, "formation_energy_with_fermi_level_in_mid_gap_eV": 0.77, "growth_for_these_energies": {"favours_the_defect": "most", "chemical_potentials_from_elements_at_0_K_eV": {"Li": -2.19, "Sr": -4.83}, "in_equilibrium_with": ["solid SrS from the Materials Project", "solid Rb₂ThS₃ from Alexandria", "solid Li₂S from the Materials Project", "solid Rb₂S₅ from the Materials Project", "solid RbLiThS₃ from OQMD"]}, "unpaired_electrons": {"+3": 0, "+1": 0, "0": 1, "-1": 0}, "capture_of_a_carrier": {"charge_before": 0, "captures": "electron", "zero_phonon_line_eV": 2.22, "relaxation_energy_eV": 0.68, "mean_phonon_energy_meV": 24, "huang_rhys_factor": 27.9, "classical_barrier_to_nonradiative_capture_eV": 0.87, "emission_peak_if_radiative_eV": 1.54, "emission_width_at_300_K_eV": 0.46}}, "structure": {"cell": {"a": 7.405, "b": 4.277, "c": 7.987, "beta": 107.87}, "sites": [["Rb", "1a", 0, 0, 0], ["Rb", "1e", 0.5, 0.5, 0], ["Sr", "1f", 0, 0.5, 0.5], ["Th", "1g", 0.5, 0, 0.5], ["S", "2m", 0.2556, 0, 0.701], ["S", "2n", 0.2831, 0.5, 0.3007]], "relaxed_in": "r²SCAN+rVV10", "starting_structure": "a calculated one from the Alexandria database"}, "ground_state": {"method": "r²SCAN+rVV10", "program": "our DFT code", "energy_above_hull_meV_per_atom": 1, "magnetic_order": "none"}, "notes_on_the_results": {"notes": ["Aligned by the mean electrostatic potential, HSE06's valence-band top lies 0.37 eV below r²SCAN+rVV10's, and its conduction-band bottom 0.17 eV above r²SCAN+rVV10's, whose gap is 2.66 eV with the supercell's settings. These values leave out spin–orbit coupling, which hardly changes the ground state's gap. Unless it is said below, a deep level stays put while those edges move, so its depth changes by that edge's shift.", "The level (+3/+1) takes more than one electron at once (negative U), and there the charge +2 lies 0.12 eV higher. At the level (0/−1) the hole is localised on a single S (one with 1 Li, 3 Rb, 1 Sr and 1 Th neighbours). Its energy is taken from the orbital that it empties, in the distorted cell with that orbital filled, since r²SCAN would spread it out, and moves with the valence-band top from r²SCAN to HSE06.", "At a charge of −1, it has 3 S at 2.53 to 2.71 Å, where Sr had 6 S at 2.98 Å (of which 3 S are now 3.31 to 3.49 Å away), and lies 0.6 Å off the site. At a charge of +1, it has 6 S at 2.53 to 3.15 Å, where Sr had 6 S at 2.98 Å, and lies 0.6 Å off the site, and 2 S atoms have moved 1.0 to 1.1 Å towards the defect's site, and two S have formed a bond of 2.13 Å. At a charge of +3, it has 4 S at 2.38 to 2.50 Å, where Sr had 6 S at 2.98 Å (of which 2 S are now 3.39 to 3.48 Å away), and lies 1.1 Å off the site, and one S atom has moved 2.2 Å towards the defect's site, and two S have formed a bond of 2.08 Å. At a charge of 0 the defect has the localised hole. 75% of its orbital is on one S. The S's bond to Li, of 2.59 Å, lengthens by 1.13 Å, its bond to Th, of 2.76 Å, lengthens by 0.17 Å, its bond to Sr, of 2.95 Å, lengthens by 0.07 Å, and its 3 bonds to Rb, of 3.29 to 3.44 Å, change by between −0.07 and +0.04 Å. The S moves 0.33 Å relative to those neighbours.", "These energies put the crystal 1 meV per atom above its competing phases of other formulas, which is within the functional's error, so it is taken as level with them, which narrows the chemical potentials' range or fixes them.", "At a charge of 0 the defect can capture an electron from the conduction-band bottom, which frees 2.22 eV. The atoms then move, by 5.0 amu^½ Å in mass-weighted distance, and give 0.68 eV to phonons, so the emission peaks at 1.54 eV. Of that relaxation, 0.25 eV is the correction for the cell's size, mostly for the ions' polarisation beyond it. The motion and its forces are only those within the cell. By the forces that set off that motion, the phonons' mean energy is 24 meV, and so the Huang–Rhys factor is 28. That makes the band 0.30 eV wide at half its height in the cold, and 0.46 eV at 300 K. The two states' parabolas cross 0.87 eV up, which is the classical barrier to capture without light. Any error in HSE06's gap passes into these energies. Stiff modes rule the phonons' mean energy, so the Huang–Rhys factor is a lower bound. In our tests in GaN, this method's emission peaks were 0.15 to 0.9 eV too low.", "Much of the conduction-band bottom lies on Th, whose 5f levels r²SCAN+rVV10 misplaces, so the defect's levels are less sure than usual.", "By this method a hole also traps itself in the perfect crystal, by 0.19 eV, so no more than the rest of its depth binds it to the defect.", "With the Fermi level less than 0.03 eV above the valence-band top, or less than 0.83 eV below the conduction-band bottom, its energy is below zero, so it would form until it had pushed the Fermi level back.", "The level (+3/+1) lies inside r²SCAN's own valence band, and would leave the gap if it moved with that edge to HSE06's. By this method, the last hole at a charge of +3 is bound hardly more deeply, if at all, than one that traps itself in the perfect crystal, which gains 0.19 eV with its self-interaction avoided. So it may belong or pass to the host, and that charge may not be stable. The charge 0 is stable by only 0.05 eV, which is within this method's error, so it may not be stable at all. This Li has no valence electron left to give once the defect's charge is −1, so at +1 and +3 the further holes are on the host's atoms. Only the nearest neighbours are listed, so longer bonds may be left out. HSE06 often makes so wide a gap too narrow, by a few tenths of an eV or, in the widest, by over 2 eV, so levels may lie further from one edge or both than is given, and one just inside the true gap may be missed. The edges' error also passes into the formation energies of charged states, and of those with a shallow or localised carrier."]}, "run_times": {"this_property": ["Our DFT code, r²SCAN single point, 2 runs (8 atoms): 8 s (36 k-points) and 12 s (168 k-points) on 4 vCPUs.", "Our DFT code, r²SCAN single point with band energies, 3 runs (8 atoms): from 12 s (36 k-points, bands at 30 k-points) to 15 s (36 k-points, bands at 108 k-points) on 4 vCPUs, summing to 40 s.", "Our DFT code, HSE06 single point with band energies (8 atoms, 48 k-points, bands at 4 k-points): 67 s on 16 vCPUs (Intel Xeon).", "Our DFT code, r²SCAN DFPT Γ-point phonons, permittivity and Born charges with their ground state (8 atoms, 60 k-points, further k-points of its own for the field's response): 36 s on 16 vCPUs (Intel Xeon).", "pydefect, finite-size charge corrections, 31 runs: 2 to 5 s each on 4 vCPUs (AMD EPYC), summing to 92 s.", "Its runs, timed or not, include those on the perfect crystal, and any on an element, but not those behind its hull of competing phases."]}}